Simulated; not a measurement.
{"series": "Capture at the levels of S_Si in SiGe, ordered as zinc blende (the real alloy is random)", "what_changes": "the charge", "about": "These values are gathered from the members' own records, and the series may have further members that aren't given here. A pair of members is compared in the methods that have both. The methods disagree on it if two put it in opposite orders, each by more than any stated margin, and it's otherwise too close to tell if one is within that margin. Signs are counted likewise. A percentage is null where the mean size is within the margin. Agreement between methods doesn't show that they're right.", "quantities": [{"quantity": "the level above the valence band, in eV", "methods_and_checks": ["DFT, in supercells of 120 to 224 sites, with the screened hybrid HSE06, r²SCAN with 1/ε∞ of exact exchange (DD-r²SCAN), the middle-range hybrid HISS and plain r²SCAN. Each has its own band edges and its own curves, along the line between the two charges' minima. A small v is a vacancy. HSE06's levels passed their lab check, missing 55 measured ones, mostly in Si, Ge and GaN, by 0.13 eV on average (10% of the gap), while HISS's and r²SCAN's failed it. HSE06's differences within a host missed by 0.14 eV, nearly their own mean size, its only three in oxides were about 0.4 eV too shallow, and no gate oxide or silicon nitride was checked."], "members": [{"member": "(+2/+1)", "HSE06": 0.42, "DD-r²SCAN": 0.34, "HISS": 0.65, "r²SCAN": 0.14}, {"member": "(+1/0)", "HSE06": 0.78, "DD-r²SCAN": 0.73, "HISS": 1.04, "r²SCAN": 0.5}], "agreement": {"margin": 0.03, "all methods": {"on_each_member's_sign": {"disagree": 0}, "on_each_pair's_order": {"disagree": 0}}, "DD-r²SCAN against HSE06": {"on_each_member's_sign": {"disagree": 0}, "on_each_pair's_order": {"disagree": 0}, "mean_difference": -0.065, "mean_absolute_difference_as_percent_of_the_mean_size": 10.8, "mean_absolute_difference_in_changes_between_members_as_percent_of_their_mean_size": 8.3}, "HISS against HSE06": {"on_each_member's_sign": {"disagree": 0}, "on_each_pair's_order": {"disagree": 0}, "mean_difference": 0.245, "mean_absolute_difference_as_percent_of_the_mean_size": 40.8, "mean_absolute_difference_in_changes_between_members_as_percent_of_their_mean_size": 8.3}, "r²SCAN against HSE06": {"on_each_member's_sign": {"disagree": 0}, "on_each_pair's_order": {"disagree": 0}, "mean_difference": -0.28, "mean_absolute_difference_as_percent_of_the_mean_size": 46.7, "mean_absolute_difference_in_changes_between_members_as_percent_of_their_mean_size": 0.0}}}, {"quantity": "the mean of the two charges' relaxation energies, in eV", "methods_and_checks": ["DFT, in supercells of 120 to 224 sites, with the screened hybrid HSE06, r²SCAN with 1/ε∞ of exact exchange (DD-r²SCAN), the middle-range hybrid HISS and plain r²SCAN. Each has its own band edges and its own curves, along the line between the two charges' minima. A small v is a vacancy. These missed their lab check: 20 in HSE06, mostly in GaN, were too large by 0.17 eV on average (53% of their mean), as an offset and not a factor, though changes within a host were good to 28%."], "members": [{"member": "(+2/+1)", "HSE06": 0.03, "DD-r²SCAN": 0.03, "HISS": 0.03, "r²SCAN": 0.03}, {"member": "(+1/0)", "HSE06": 0.03, "DD-r²SCAN": 0.03, "HISS": 0.03, "r²SCAN": 0.02}], "agreement": {"margin": 0.03, "all methods": {"on_each_member's_sign": {"agree": 0, "disagree": 0}, "on_each_pair's_order": {"agree": 0, "disagree": 0}}, "DD-r²SCAN against HSE06": {"on_each_member's_sign": {"agree": 0, "disagree": 0}, "on_each_pair's_order": {"agree": 0, "disagree": 0}, "mean_difference": 0.0, "mean_absolute_difference_as_percent_of_the_mean_size": null, "mean_absolute_difference_in_changes_between_members_as_percent_of_their_mean_size": null}, "HISS against HSE06": {"on_each_member's_sign": {"agree": 0, "disagree": 0}, "on_each_pair's_order": {"agree": 0, "disagree": 0}, "mean_difference": 0.0, "mean_absolute_difference_as_percent_of_the_mean_size": null, "mean_absolute_difference_in_changes_between_members_as_percent_of_their_mean_size": null}, "r²SCAN against HSE06": {"on_each_member's_sign": {"agree": 0, "disagree": 0}, "on_each_pair's_order": {"agree": 0, "disagree": 0}, "mean_difference": -0.005, "mean_absolute_difference_as_percent_of_the_mean_size": null, "mean_absolute_difference_in_changes_between_members_as_percent_of_their_mean_size": null}}}, {"quantity": "the classical barrier to capturing a hole, in eV, where the level is in the gap and the curves give one under 2.5", "methods_and_checks": ["DFT, in supercells of 120 to 224 sites, with the screened hybrid HSE06, r²SCAN with 1/ε∞ of exact exchange (DD-r²SCAN), the middle-range hybrid HISS and plain r²SCAN. Each has its own band edges and its own curves, along the line between the two charges' minima. A small v is a vacancy. These missed their lab check: half of 16 in HSE06 were 0.12 to 2.3 eV where the measured activation energy is under 0.09, so a high one doesn't show that the real capture is slow."], "members": [{"member": "(+2/+1)"}, {"member": "(+1/0)", "note": "HSE06's is over 2.5."}]}]}